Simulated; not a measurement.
{"formula": "Mg2HfS4", "space_group": "P4_122", "property": "band gap", "method": {"name": "HSE06, without phonons or spin–orbit coupling, but for the values that name the coupling", "program": "dft", "known_error": "In our tests on 150 semiconductors to which it gave 1 to 4 eV, HSE06 missed the measured gap by 0.3 eV on average, and was up to about 1 eV too narrow in ionic ones."}, "notes": ["The change that spin–orbit coupling makes to the gap is from HSE06 made self-consistent with it.", "In our tests on 16 gaps under 4 eV, HSE06 with the coupling was 0.2 eV narrower than measured on average, and it can be 1 eV narrower in an ionic crystal."], "structure": {"cell": {"a": 7.537, "c": 10.571}, "sites": [["Mg", "4a", 0, 0.2467, 0], ["Mg", "4c", 0.2493, 0.2493, 0.375], ["Hf", "4b", 0.5, 0.238, 0], ["S", "8d", 0.0178, 0.2537, 0.7546], ["S", "8d", 0.2569, 0.4846, 0.9907]], "relaxed_in": "r²SCAN", "starting_structure": "a calculated one from the Alexandria database"}, "values": {"band_gap_eV": 2.68, "gap_type": "direct", "valence_top_at": "Γ", "conduction_bottom_at": "Γ", "least_direct_gap_eV": 2.68, "band_gap_with_spin_orbit_eV": 2.63, "least_direct_gap_with_spin_orbit_eV": 2.63}, "ground_state": {"method": "r²SCAN", "program": "dft", "energy_above_hull_meV_per_atom": 17, "band_gap_eV": 2.14, "band_gap_with_spin_orbit_eV": 2.1, "magnetic_order": "none"}, "run_times": {"this_property": ["HSE06 single point with band energies (28 atoms, 3×3×3 k-mesh, bands at 5 k-points): 59 s on 16 vCPUs (AMD EPYC).", "HSE06 single point (28 atoms, 8 k-points): 27 s on 16 vCPUs (AMD EPYC).", "HSE06+SOC single point (28 atoms, 8 k-points): 95 s on 32 vCPUs (AMD EPYC).", "Together these used 74 vCPU-minutes."]}}